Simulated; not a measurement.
{"material": "amorphous P₀.₇Al₀.₃O₁.₈₉N₀.₂₁ on GaN", "family": "amorphous insulators on GaN and silicon carbide", "design": {"channel": "GaN", "host": "P", "guest": "Al", "share": 0.3, "nitrogen": 0.1}, "what": "one periodic stack of amorphous P₀.₇Al₀.₃O₁.₈₉N₀.₂₁ and GaN(0001), with two interfaces", "formula": "Al12Ga120H18N129O81P27", "method": "Quenched from the melt with the learned potential PET-MAD, and partly relaxed in r²SCAN with the channel's inner planes held. The barriers use this stack's line-up, HSE06 edges for the channel, and dielectric-dependent PBE0 edges for the vibrating glass. The channel is two mirrored halves, whose backs are capped with hydrogen and face each other across a gap.", "check_against_measurements": {"summary": "Barriers for holes were compared with 18 photoemission values from three groups, mostly of simple oxides on GaN. A change of insulator within one group's values was 0.63 eV off, against 1.03 eV for predicting no change, but among the metal oxides alone it was hardly better than predicting no change. Barriers for electrons failed the same check (1.6 eV off, no better than no change), and oxynitrides, the interface's own dipole and the other properties are unchecked.", "properties": {"barrier for holes": {"bar": "missed, with an error in a change of 0.63 eV, where 0.5 was allowed and predicting no change gives 1.03", "least_change_taken_as_resolved": "0.65 eV"}}, "failed": {"barrier for electrons": "an error in a change of 1.63 eV, against a bar of 0.50 and 1.60 for predicting no change"}}, "known_limit": "Against 12 measured cases on GaN and SiC, ten of this method's conduction edges were within about 0.8 eV, as often high as low. MgO's was about 3 eV too low, and that of an oxide of Al and Ti 1.5 eV too high. So a change in the barrier for electrons between insulators was no better than predicting none.", "caveats": ["By our own rule, a cell is partly crystallised if its cations' strongest Bragg peak is over half a perfect crystal's. Glassy ones have 0.15 to 0.4 of it, and some lie between.", "The hybrid's gaps of these glasses can miss those of real films by about 2 eV either way. Silica's is 9.9 eV against a measured 8.9 (Afanas'ev and Stesmans, 2000), and MgO's barriers on GaN are 2.3 eV for holes and 0.1 for electrons, against a measured 1.2 and 2.8 (Supardan and colleagues, 2019)."], "quench_ps": 13.8, "partly_crystallised": false, "strongest_bragg_peak_of_the_cations": 0.196, "barriers_ev": {"electrons": 4.926, "holes": 0.681}, "r2scan_gap_at_one_k_point_ev": 0.447, "largest_force_left_ev_angstrom": 0.051, "structure_from_learned_potential": {"lattice_angstrom": [[9.567, 5.524, 0.0], [-9.567, 5.524, 0.0], [0.0, 0.0, 47.601]], "sites_fractional": [["Ga", 0.0039, 0.5057, 0.5878], ["Ga", 0.1648, 0.8497, 0.5885], ["Ga", 0.0114, 0.9959, 0.5878], ["Ga", 0.1762, 0.3346, 0.5911], ["Ga", 0.3344, 0.6745, 0.5888], ["Ga", 0.3367, 0.1822, 0.5929], ["Ga", 0.5023, 0.5022, 0.5886], ["Ga", 0.6694, 0.8321, 0.5898], ["Ga", 0.5059, 0.0055, 0.5895], ["Ga", 0.6718, 0.334, 0.5899], ["Ga", 0.8304, 0.6652, 0.586], ["Ga", 0.8416, 0.1685, 0.5876], ["N", 0.1692, 0.6787, 0.577], ["N", 0.3395, 0.0096, 0.5778], ["N", 0.1645, 0.1649, 0.5745], ["N", 0.3356, 0.5074, 0.5771], ["N", 0.5045, 0.8374, 0.5767], ["N", 0.5067, 0.3381, 0.5761], ["N", 0.6655, 0.6684, 0.574], ["N", 0.8388, 0.9969, 0.5771], ["N", 0.6725, 0.1683, 0.5763], ["N", 0.8341, 0.5, 0.5751], ["N", 0.9953, 0.8275, 0.5732], ["N", 0.0055, 0.3388, 0.5754], ["Ga", 0.1668, 0.6685, 0.535], ["Ga", 0.3346, 0.0024, 0.5357], ["Ga", 0.1667, 0.1668, 0.5345], ["Ga", 0.3332, 0.5003, 0.5353], ["Ga", 0.5011, 0.8339, 0.5351], ["Ga", 0.5006, 0.3335, 0.5353], ["Ga", 0.6659, 0.6668, 0.534], ["Ga", 0.8341, 0.9988, 0.5351], ["Ga", 0.6674, 0.1673, 0.5349], ["Ga", 0.8328, 0.4993, 0.5344], ["Ga", 0.9994, 0.8328, 0.5332], ["Ga", 0.0013, 0.334, 0.5348], ["N", 0.0, 0.5, 0.5214], ["N", 0.1667, 0.8333, 0.5214], ["N", 0.0, 0.0, 0.5214], ["N", 0.1667, 0.3333, 0.5214], ["N", 0.3333, 0.6667, 0.5214], ["N", 0.3333, 0.1667, 0.5214], ["N", 0.5, 0.5, 0.5214], ["N", 0.6667, 0.8333, 0.5214], ["N", 0.5, 0.0, 0.5214], ["N", 0.6667, 0.3333, 0.5214], ["N", 0.8333, 0.6667, 0.5214], ["N", 0.8333, 0.1667, 0.5214], ["Ga", 0.0, 0.5, 0.4803], ["Ga", 0.1667, 0.8333, 0.4803], ["Ga", 0.0, 0.0, 0.4803], ["Ga", 0.1667, 0.3333, 0.4803], ["Ga", 0.3333, 0.6667, 0.4803], ["Ga", 0.3333, 0.1667, 0.4803], ["Ga", 0.5, 0.5, 0.4803], ["Ga", 0.6667, 0.8333, 0.4803], ["Ga", 0.5, 0.0, 0.4803], ["Ga", 0.6667, 0.3333, 0.4803], ["Ga", 0.8333, 0.6667, 0.4803], ["Ga", 0.8333, 0.1667, 0.4803], ["N", 0.1667, 0.6667, 0.4669], ["N", 0.3333, 1.0, 0.4669], ["N", 0.1667, 0.1667, 0.4669], ["N", 0.3333, 0.5, 0.4669], ["N", 0.5, 0.8333, 0.4669], ["N", 0.5, 0.3333, 0.4669], ["N", 0.6667, 0.6667, 0.4669], ["N", 0.8333, 1.0, 0.4669], ["N", 0.6667, 0.1667, 0.4669], ["N", 0.8333, 0.5, 0.4669], ["N", 0.0, 0.8333, 0.4669], ["N", 1.0, 0.3333, 0.4669], ["Ga", 0.1667, 0.6667, 0.4257], ["Ga", 0.3333, 1.0, 0.4257], ["Ga", 0.1667, 0.1667, 0.4257], ["Ga", 0.3333, 0.5, 0.4257], ["Ga", 0.5, 0.8333, 0.4257], ["Ga", 0.5, 0.3333, 0.4257], ["Ga", 0.6667, 0.6667, 0.4257], ["Ga", 0.8333, 1.0, 0.4257], ["Ga", 0.6667, 0.1667, 0.4257], ["Ga", 0.8333, 0.5, 0.4257], ["Ga", 0.0, 0.8333, 0.4257], ["Ga", 1.0, 0.3333, 0.4257], ["N", 0.0, 0.5, 0.4123], ["N", 0.1667, 0.8333, 0.4123], ["N", 0.0, 0.0, 0.4123], ["N", 0.1667, 0.3333, 0.4123], ["N", 0.3333, 0.6667, 0.4123], ["N", 0.3333, 0.1667, 0.4123], ["N", 0.5, 0.5, 0.4123], ["N", 0.6667, 0.8333, 0.4123], ["N", 0.5, 0.0, 0.4123], ["N", 0.6667, 0.3333, 0.4123], ["N", 0.8333, 0.6667, 0.4123], ["N", 0.8333, 0.1667, 0.4123], ["Ga", 0.0, 0.5, 0.3712], ["Ga", 0.1667, 0.8333, 0.3712], ["Ga", 0.0, 0.0, 0.3712], ["Ga", 0.1667, 0.3333, 0.3712], ["Ga", 0.3333, 0.6667, 0.3712], ["Ga", 0.3333, 0.1667, 0.3712], ["Ga", 0.5, 0.5, 0.3712], ["Ga", 0.6667, 0.8333, 0.3712], ["Ga", 0.5, 0.0, 0.3712], ["Ga", 0.6667, 0.3333, 0.3712], ["Ga", 0.8333, 0.6667, 0.3712], ["Ga", 0.8333, 0.1667, 0.3712], ["N", 0.1667, 0.6667, 0.3577], ["N", 0.3333, 1.0, 0.3577], ["N", 0.1667, 0.1667, 0.3577], ["N", 0.3333, 0.5, 0.3577], ["N", 0.5, 0.8333, 0.3577], ["N", 0.5, 0.3333, 0.3577], ["N", 0.6667, 0.6667, 0.3577], ["N", 0.8333, 1.0, 0.3577], ["N", 0.6667, 0.1667, 0.3577], ["N", 0.8333, 0.5, 0.3577], ["N", 0.0, 0.8333, 0.3577], ["N", 1.0, 0.3333, 0.3577], ["H", 0.3333, 1.0, 0.3363], ["H", 0.1667, 0.1667, 0.3363], ["H", 0.3333, 0.5, 0.3363], ["H", 0.5, 0.8333, 0.3363], ["H", 0.6667, 0.6667, 0.3363], ["H", 0.6667, 0.1667, 0.3363], ["H", 0.8333, 0.5, 0.3363], ["H", 0.0, 0.8333, 0.3363], ["H", 1.0, 0.3333, 0.3363], ["Ga", 0.0015, 0.5015, 0.002], ["Ga", 0.1642, 0.8327, 0.0], ["Ga", 0.0019, 0.0021, 0.9986], ["Ga", 0.1656, 0.3402, 0.9997], ["Ga", 0.3396, 0.6775, 0.0018], ["Ga", 0.3344, 0.1689, 0.0019], ["Ga", 0.5048, 0.4998, 0.0007], ["Ga", 0.6665, 0.8289, 0.9954], ["Ga", 0.5118, 0.0033, 0.0042], ["Ga", 0.6733, 0.3385, 0.0004], ["Ga", 0.8382, 0.6684, 0.0022], ["Ga", 0.8394, 0.1729, 0.9998], ["N", 0.17, 0.6674, 0.0141], ["N", 0.3365, 0.0, 0.0131], ["N", 0.1665, 0.1717, 0.0128], ["N", 0.338, 0.5054, 0.0117], ["N", 0.508, 0.8328, 0.0147], ["N", 0.5039, 0.333, 0.0138], ["N", 0.6694, 0.6688, 0.0138], ["N", 0.8316, 0.999, 0.0106], ["N", 0.6739, 0.1738, 0.014], ["N", 0.8371, 0.5019, 0.0154], ["N", 0.0012, 0.8388, 0.0141], ["N", 0.0018, 0.3364, 0.0154], ["Ga", 0.1668, 0.6666, 0.055], ["Ga", 0.3329, 0.9995, 0.0547], ["Ga", 0.1656, 0.1671, 0.0543], ["Ga", 0.3339, 0.5003, 0.0541], ["Ga", 0.5019, 0.8322, 0.0552], ["Ga", 0.5012, 0.3336, 0.0549], ["Ga", 0.6671, 0.668, 0.0543], ["Ga", 0.8322, 0.9988, 0.0531], ["Ga", 0.6689, 0.1688, 0.0551], ["Ga", 0.8338, 0.5002, 0.0555], ["Ga", 0.0, 0.8344, 0.0548], ["Ga", 0.0001, 0.3335, 0.0553], ["N", 0.0, 0.5, 0.068], ["N", 0.1667, 0.8333, 0.068], ["N", 0.0, 0.0, 0.068], ["N", 0.1667, 0.3333, 0.068], ["N", 0.3333, 0.6667, 0.068], ["N", 0.3333, 0.1667, 0.068], ["N", 0.5, 0.5, 0.068], ["N", 0.6667, 0.8333, 0.068], ["N", 0.5, 0.0, 0.068], ["N", 0.6667, 0.3333, 0.068], ["N", 0.8333, 0.6667, 0.068], ["N", 0.8333, 0.1667, 0.068], ["Ga", 0.0, 0.5, 0.1091], ["Ga", 0.1667, 0.8333, 0.1091], ["Ga", 0.0, 0.0, 0.1091], ["Ga", 0.1667, 0.3333, 0.1091], ["Ga", 0.3333, 0.6667, 0.1091], ["Ga", 0.3333, 0.1667, 0.1091], ["Ga", 0.5, 0.5, 0.1091], ["Ga", 0.6667, 0.8333, 0.1091], ["Ga", 0.5, 0.0, 0.1091], ["Ga", 0.6667, 0.3333, 0.1091], ["Ga", 0.8333, 0.6667, 0.1091], ["Ga", 0.8333, 0.1667, 0.1091], ["N", 0.1667, 0.6667, 0.1226], ["N", 0.3333, 1.0, 0.1226], ["N", 0.1667, 0.1667, 0.1226], ["N", 0.3333, 0.5, 0.1226], ["N", 0.5, 0.8333, 0.1226], ["N", 0.5, 0.3333, 0.1226], ["N", 0.6667, 0.6667, 0.1226], ["N", 0.8333, 1.0, 0.1226], ["N", 0.6667, 0.1667, 0.1226], ["N", 0.8333, 0.5, 0.1226], ["N", 0.0, 0.8333, 0.1226], ["N", 1.0, 0.3333, 0.1226], ["Ga", 0.1667, 0.6667, 0.1637], ["Ga", 0.3333, 1.0, 0.1637], ["Ga", 0.1667, 0.1667, 0.1637], ["Ga", 0.3333, 0.5, 0.1637], ["Ga", 0.5, 0.8333, 0.1637], ["Ga", 0.5, 0.3333, 0.1637], ["Ga", 0.6667, 0.6667, 0.1637], ["Ga", 0.8333, 1.0, 0.1637], ["Ga", 0.6667, 0.1667, 0.1637], ["Ga", 0.8333, 0.5, 0.1637], ["Ga", 0.0, 0.8333, 0.1637], ["Ga", 1.0, 0.3333, 0.1637], ["N", 0.0, 0.5, 0.1771], ["N", 0.1667, 0.8333, 0.1771], ["N", 0.0, 0.0, 0.1771], ["N", 0.1667, 0.3333, 0.1771], ["N", 0.3333, 0.6667, 0.1771], ["N", 0.3333, 0.1667, 0.1771], ["N", 0.5, 0.5, 0.1771], ["N", 0.6667, 0.8333, 0.1771], ["N", 0.5, 0.0, 0.1771], ["N", 0.6667, 0.3333, 0.1771], ["N", 0.8333, 0.6667, 0.1771], ["N", 0.8333, 0.1667, 0.1771], ["Ga", 0.0, 0.5, 0.2182], ["Ga", 0.1667, 0.8333, 0.2182], ["Ga", 0.0, 0.0, 0.2182], ["Ga", 0.1667, 0.3333, 0.2182], ["Ga", 0.3333, 0.6667, 0.2182], ["Ga", 0.3333, 0.1667, 0.2182], ["Ga", 0.5, 0.5, 0.2182], ["Ga", 0.6667, 0.8333, 0.2182], ["Ga", 0.5, 0.0, 0.2182], ["Ga", 0.6667, 0.3333, 0.2182], ["Ga", 0.8333, 0.6667, 0.2182], ["Ga", 0.8333, 0.1667, 0.2182], ["N", 0.1667, 0.6667, 0.2317], ["N", 0.3333, 1.0, 0.2317], ["N", 0.1667, 0.1667, 0.2317], ["N", 0.3333, 0.5, 0.2317], ["N", 0.5, 0.8333, 0.2317], ["N", 0.5, 0.3333, 0.2317], ["N", 0.6667, 0.6667, 0.2317], ["N", 0.8333, 1.0, 0.2317], ["N", 0.6667, 0.1667, 0.2317], ["N", 0.8333, 0.5, 0.2317], ["N", 0.0, 0.8333, 0.2317], ["N", 1.0, 0.3333, 0.2317], ["H", 0.3333, 1.0, 0.2531], ["H", 0.1667, 0.1667, 0.2531], ["H", 0.3333, 0.5, 0.2531], ["H", 0.5, 0.8333, 0.2531], ["H", 0.6667, 0.6667, 0.2531], ["H", 0.6667, 0.1667, 0.2531], ["H", 0.8333, 0.5, 0.2531], ["H", 0.0, 0.8333, 0.2531], ["H", 1.0, 0.3333, 0.2531], ["O", 0.7303, 0.9059, 0.9075], ["O", 0.748, 0.3409, 0.6273], ["O", 0.7157, 0.3536, 0.9611], ["O", 0.6721, 0.797, 0.6292], ["O", 0.3188, 0.439, 0.6702], ["Al", 0.4218, 0.2092, 0.8789], ["O", 0.8334, 0.2968, 0.7833], ["O", 0.2977, 0.1475, 0.6631], ["O", 0.0265, 0.5512, 0.7915], ["P", 0.9923, 0.2629, 0.6438], ["O", 0.2403, 0.4755, 0.7169], ["N", 0.6777, 0.6399, 0.9165], ["O", 0.9298, 0.3433, 0.6605], ["P", 0.3027, 0.456, 0.7487], ["O", 0.5412, 0.089, 0.7718], ["O", 0.4444, 0.8574, 0.6704], ["Al", 0.1468, 0.6785, 0.9454], ["N", 0.942, 0.716, 0.8688], ["O", 0.1822, 0.0617, 0.7238], ["O", 0.6494, 0.9309, 0.793], ["O", 0.882, 0.2212, 0.9626], ["O", 0.9128, 0.5081, 0.7439], ["O", 0.753, 0.8534, 0.8324], ["Al", 0.8543, 0.677, 0.9009], ["O", 0.1983, 0.0124, 0.927], ["P", 0.6835, 0.6678, 0.6374], ["O", 0.8903, 0.0974, 0.8115], ["Al", 0.3656, 0.7528, 0.8986], ["O", 0.9546, 0.8303, 0.9223], ["O", 0.0459, 0.9414, 0.6805], ["O", 0.3575, 0.026, 0.8721], ["O", 0.5539, 0.5342, 0.6264], ["O", 0.5489, 0.9993, 0.6276], ["P", 0.9076, 0.2012, 0.8358], ["O", 0.835, 0.4429, 0.8257], ["O", 0.6958, 0.0515, 0.6733], ["O", 0.996, 0.5424, 0.6266], ["O", 0.3253, 0.7016, 0.6284], ["O", 0.5343, 0.4888, 0.9623], ["P", 0.4478, 0.9173, 0.949], ["O", 0.1157, 0.3761, 0.6269], ["O", 0.3858, 0.0176, 0.9555], ["O", 0.3293, 0.1988, 0.9634], ["O", 0.3613, 0.8024, 0.8642], ["O", 0.0352, 0.0836, 0.9091], ["P", 0.0119, 0.6285, 0.7644], ["O", 0.2908, 0.2916, 0.6184], ["Al", 0.1071, 0.1375, 0.8743], ["P", 0.2994, 0.6878, 0.7641], ["Al", 0.2383, 0.2783, 0.6529], ["O", 0.0029, 0.3536, 0.8226], ["O", 0.5711, 0.2637, 0.808], ["Al", 0.231, 0.1367, 0.7579], ["O", 0.0584, 0.201, 0.6631], ["O", 0.0166, 0.0149, 0.9597], ["P", 0.0713, 0.9185, 0.7121], ["N", 0.9643, 0.7323, 0.7702], ["P", 0.3367, 0.9151, 0.8511], ["O", 0.8456, 0.5232, 0.9184], ["P", 0.565, 0.0092, 0.6592], ["P", 0.7531, 0.4086, 0.7333], ["P", 0.9985, 0.8706, 0.7876], ["Al", 0.1565, 0.9499, 0.6543], ["O", 0.1429, 0.3911, 0.9634], ["O", 0.2371, 0.302, 0.7526], ["O", 0.5864, 0.2998, 0.8657], ["Al", 0.5018, 0.9497, 0.7951], ["O", 0.5775, 0.9847, 0.9673], ["P", 0.6354, 0.7679, 0.919], ["O", 0.2151, 0.8231, 0.6547], ["P", 0.3429, 0.1173, 0.9392], ["P", 0.3033, 0.7531, 0.6559], ["P", 0.323, 0.5473, 0.6898], ["P", 0.7764, 0.9312, 0.8063], ["P", 0.8482, 0.9378, 0.7459], ["O", 0.4096, 0.7574, 0.7408], ["N", 0.9865, 0.5013, 0.96], ["O", 0.115, 0.7916, 0.9641], ["O", 0.4918, 0.0975, 0.6706], ["O", 0.9659, 0.8084, 0.8185], ["O", 0.4109, 0.2168, 0.7662], ["O", 0.2842, 0.239, 0.8758], ["O", 0.8194, 0.6819, 0.6248], ["N", 0.852, 0.8869, 0.7802], ["O", 0.6893, 0.6459, 0.6691], ["O", 0.8778, 0.1523, 0.6256], ["Al", 0.6801, 0.2952, 0.8384], ["N", 0.8047, 0.6171, 0.9635], ["O", 0.1632, 0.6844, 0.752], ["O", 0.1014, 0.8035, 0.7138], ["O", 0.44, 0.981, 0.8267], ["O", 0.4797, 0.6942, 0.9103], ["O", 0.1813, 0.8421, 0.8402], ["O", 0.4725, 0.6581, 0.695], ["O", 0.9261, 0.8762, 0.7275], ["O", 0.9079, 0.088, 0.7432], ["O", 0.541, 0.3445, 0.6705], ["O", 0.7133, 0.511, 0.7192], ["P", 0.459, 0.2047, 0.6562], ["O", 0.1249, 0.9585, 0.6187], ["P", 0.0019, 0.3504, 0.9478], ["O", 0.3431, 0.7693, 0.9624], ["P", 0.8758, 0.4375, 0.6449], ["N", 0.6514, 0.7582, 0.957], ["O", 0.4459, 0.2008, 0.9172], ["O", 0.7669, 0.187, 0.8432], ["O", 0.6617, 0.361, 0.7609], ["O", 0.463, 0.9162, 0.9181], ["P", 0.6654, 0.6188, 0.9504], ["Al", 0.694, 0.4999, 0.6829], ["Al", 0.5324, 0.7094, 0.73], ["O", 0.4618, 0.5342, 0.7429], ["O", 0.0039, 0.3505, 0.9174], ["O", 0.2029, 0.675, 0.9131], ["O", 0.6966, 0.8387, 0.7365], ["O", 0.3484, 0.787, 0.7889], ["N", 0.1329, 0.0087, 0.7834], ["N", 0.2615, 0.5328, 0.771], ["P", 0.0319, 0.8351, 0.8491], ["O", 0.0745, 0.9853, 0.8564], ["O", 0.8436, 0.5066, 0.6686], ["P", 0.5437, 0.2265, 0.7773], ["O", 0.2426, 0.6233, 0.6771], ["P", 0.038, 0.9819, 0.9295], ["P", 0.8332, 0.4945, 0.9497], ["P", 0.913, 0.4049, 0.8042], ["O", 0.4703, 0.1961, 0.6248], ["O", 0.9927, 0.1902, 0.8591], ["O", 0.7414, 0.2978, 0.715]]}, "structure_after_r2scan": {"lattice_angstrom": [[9.567, 5.524, 0.0], [-9.567, 5.524, 0.0], [0.0, 0.0, 47.601]], "sites_fractional": [["Ga", 0.002, 0.5021, 0.5882], ["Ga", 0.1633, 0.8462, 0.5899], ["Ga", 0.0076, 0.9926, 0.5875], ["Ga", 0.175, 0.3302, 0.5923], ["Ga", 0.3321, 0.6698, 0.5894], ["Ga", 0.3344, 0.1764, 0.5938], ["Ga", 0.5017, 0.4995, 0.5884], ["Ga", 0.6665, 0.8284, 0.5902], ["Ga", 0.5033, 0.0018, 0.5898], ["Ga", 0.6699, 0.3306, 0.5901], ["Ga", 0.8296, 0.663, 0.5863], ["Ga", 0.84, 0.1659, 0.5877], ["N", 0.1675, 0.6752, 0.5773], ["N", 0.3374, 0.0055, 0.5776], ["N", 0.1629, 0.1614, 0.5748], ["N", 0.3334, 0.5024, 0.5774], ["N", 0.5018, 0.833, 0.5767], ["N", 0.5039, 0.3337, 0.5765], ["N", 0.6648, 0.6662, 0.5739], ["N", 0.8354, 0.9935, 0.5769], ["N", 0.6704, 0.1649, 0.5763], ["N", 0.8325, 0.4975, 0.5752], ["N", 0.9948, 0.8258, 0.5734], ["N", 0.0041, 0.336, 0.5754], ["Ga", 0.1667, 0.6685, 0.5354], ["Ga", 0.3341, 0.0017, 0.536], ["Ga", 0.1667, 0.1667, 0.5347], ["Ga", 0.3326, 0.4997, 0.5356], ["Ga", 0.5006, 0.8333, 0.5353], ["Ga", 0.5002, 0.3327, 0.5355], ["Ga", 0.6661, 0.6668, 0.5341], ["Ga", 0.8336, 0.9983, 0.5352], ["Ga", 0.667, 0.1667, 0.5351], ["Ga", 0.8327, 0.4991, 0.5346], ["Ga", 0.9996, 0.8325, 0.5335], ["Ga", 0.0012, 0.3339, 0.535], ["N", 0.0, 0.5, 0.5214], ["N", 0.1667, 0.8333, 0.5214], ["N", 0.0, 0.0, 0.5214], ["N", 0.1667, 0.3333, 0.5214], ["N", 0.3333, 0.6667, 0.5214], ["N", 0.3333, 0.1667, 0.5214], ["N", 0.5, 0.5, 0.5214], ["N", 0.6667, 0.8333, 0.5214], ["N", 0.5, 0.0, 0.5214], ["N", 0.6667, 0.3333, 0.5214], ["N", 0.8333, 0.6667, 0.5214], ["N", 0.8333, 0.1667, 0.5214], ["Ga", 0.0, 0.5, 0.4803], ["Ga", 0.1667, 0.8333, 0.4803], ["Ga", 0.0, 0.0, 0.4803], ["Ga", 0.1667, 0.3333, 0.4803], ["Ga", 0.3333, 0.6667, 0.4803], ["Ga", 0.3333, 0.1667, 0.4803], ["Ga", 0.5, 0.5, 0.4803], ["Ga", 0.6667, 0.8333, 0.4803], ["Ga", 0.5, 0.0, 0.4803], ["Ga", 0.6667, 0.3333, 0.4803], ["Ga", 0.8333, 0.6667, 0.4803], ["Ga", 0.8333, 0.1667, 0.4803], ["N", 0.1667, 0.6667, 0.4669], ["N", 0.3333, 1.0, 0.4669], ["N", 0.1667, 0.1667, 0.4669], ["N", 0.3333, 0.5, 0.4669], ["N", 0.5, 0.8333, 0.4669], ["N", 0.5, 0.3333, 0.4669], ["N", 0.6667, 0.6667, 0.4669], ["N", 0.8333, 1.0, 0.4669], ["N", 0.6667, 0.1667, 0.4669], ["N", 0.8333, 0.5, 0.4669], ["N", 0.0, 0.8333, 0.4669], ["N", 1.0, 0.3333, 0.4669], ["Ga", 0.1667, 0.6667, 0.4257], ["Ga", 0.3333, 1.0, 0.4257], ["Ga", 0.1667, 0.1667, 0.4257], ["Ga", 0.3333, 0.5, 0.4257], ["Ga", 0.5, 0.8333, 0.4257], ["Ga", 0.5, 0.3333, 0.4257], ["Ga", 0.6667, 0.6667, 0.4257], ["Ga", 0.8333, 1.0, 0.4257], ["Ga", 0.6667, 0.1667, 0.4257], ["Ga", 0.8333, 0.5, 0.4257], ["Ga", 0.0, 0.8333, 0.4257], ["Ga", 1.0, 0.3333, 0.4257], ["N", 0.0, 0.5, 0.4123], ["N", 0.1667, 0.8333, 0.4123], ["N", 0.0, 0.0, 0.4123], ["N", 0.1667, 0.3333, 0.4123], ["N", 0.3333, 0.6667, 0.4123], ["N", 0.3333, 0.1667, 0.4123], ["N", 0.5, 0.5, 0.4123], ["N", 0.6667, 0.8333, 0.4123], ["N", 0.5, 0.0, 0.4123], ["N", 0.6667, 0.3333, 0.4123], ["N", 0.8333, 0.6667, 0.4123], ["N", 0.8333, 0.1667, 0.4123], ["Ga", 0.0, 0.5, 0.3712], ["Ga", 0.1667, 0.8333, 0.3712], ["Ga", 0.0, 0.0, 0.3712], ["Ga", 0.1667, 0.3333, 0.3712], ["Ga", 0.3333, 0.6667, 0.3712], ["Ga", 0.3333, 0.1667, 0.3712], ["Ga", 0.5, 0.5, 0.3712], ["Ga", 0.6667, 0.8333, 0.3712], ["Ga", 0.5, 0.0, 0.3712], ["Ga", 0.6667, 0.3333, 0.3712], ["Ga", 0.8333, 0.6667, 0.3712], ["Ga", 0.8333, 0.1667, 0.3712], ["N", 0.1667, 0.6667, 0.3577], ["N", 0.3333, 1.0, 0.3577], ["N", 0.1667, 0.1667, 0.3577], ["N", 0.3333, 0.5, 0.3577], ["N", 0.5, 0.8333, 0.3577], ["N", 0.5, 0.3333, 0.3577], ["N", 0.6667, 0.6667, 0.3577], ["N", 0.8333, 1.0, 0.3577], ["N", 0.6667, 0.1667, 0.3577], ["N", 0.8333, 0.5, 0.3577], ["N", 0.0, 0.8333, 0.3577], ["N", 1.0, 0.3333, 0.3577], ["H", 0.3333, 1.0, 0.3363], ["H", 0.1667, 0.1667, 0.3363], ["H", 0.3333, 0.5, 0.3363], ["H", 0.5, 0.8333, 0.3363], ["H", 0.6667, 0.6667, 0.3363], ["H", 0.6667, 0.1667, 0.3363], ["H", 0.8333, 0.5, 0.3363], ["H", 0.0, 0.8333, 0.3363], ["H", 1.0, 0.3333, 0.3363], ["Ga", 0.9988, 0.5001, 0.0016], ["Ga", 0.1615, 0.8312, 0.9998], ["Ga", 0.9991, 0.0002, 0.9984], ["Ga", 0.1636, 0.3393, 0.9994], ["Ga", 0.3373, 0.6768, 0.0011], ["Ga", 0.3317, 0.1678, 0.0014], ["Ga", 0.5023, 0.4985, 0.0006], ["Ga", 0.6636, 0.8268, 0.9951], ["Ga", 0.5093, 0.0023, 0.0035], ["Ga", 0.6709, 0.3367, 0.0002], ["Ga", 0.8354, 0.6668, 0.0018], ["Ga", 0.8375, 0.1713, 0.9995], ["N", 0.1677, 0.6661, 0.014], ["N", 0.3347, 0.9994, 0.0129], ["N", 0.1639, 0.1704, 0.0127], ["N", 0.3359, 0.5046, 0.0117], ["N", 0.5056, 0.8325, 0.0144], ["N", 0.5016, 0.3316, 0.0137], ["N", 0.6671, 0.6674, 0.0138], ["N", 0.8293, 0.9977, 0.0107], ["N", 0.6719, 0.172, 0.0138], ["N", 0.8348, 0.5005, 0.0153], ["N", 0.9987, 0.8374, 0.0141], ["N", 0.9999, 0.3355, 0.0152], ["Ga", 0.1665, 0.6663, 0.0548], ["Ga", 0.3328, 0.9995, 0.0544], ["Ga", 0.1651, 0.167, 0.0541], ["Ga", 0.3335, 0.5005, 0.0539], ["Ga", 0.5017, 0.8322, 0.0549], ["Ga", 0.5009, 0.3334, 0.0547], ["Ga", 0.6669, 0.6678, 0.0542], ["Ga", 0.8319, 0.9986, 0.0529], ["Ga", 0.6686, 0.1685, 0.0548], ["Ga", 0.8336, 0.5001, 0.0554], ["Ga", 0.9995, 0.8342, 0.0546], ["Ga", 0.9998, 0.3335, 0.0551], ["N", 0.0, 0.5, 0.068], ["N", 0.1667, 0.8333, 0.068], ["N", 0.0, 0.0, 0.068], ["N", 0.1667, 0.3333, 0.068], ["N", 0.3333, 0.6667, 0.068], ["N", 0.3333, 0.1667, 0.068], ["N", 0.5, 0.5, 0.068], ["N", 0.6667, 0.8333, 0.068], ["N", 0.5, 0.0, 0.068], ["N", 0.6667, 0.3333, 0.068], ["N", 0.8333, 0.6667, 0.068], ["N", 0.8333, 0.1667, 0.068], ["Ga", 0.0, 0.5, 0.1091], ["Ga", 0.1667, 0.8333, 0.1091], ["Ga", 0.0, 0.0, 0.1091], ["Ga", 0.1667, 0.3333, 0.1091], ["Ga", 0.3333, 0.6667, 0.1091], ["Ga", 0.3333, 0.1667, 0.1091], ["Ga", 0.5, 0.5, 0.1091], ["Ga", 0.6667, 0.8333, 0.1091], ["Ga", 0.5, 0.0, 0.1091], ["Ga", 0.6667, 0.3333, 0.1091], ["Ga", 0.8333, 0.6667, 0.1091], ["Ga", 0.8333, 0.1667, 0.1091], ["N", 0.1667, 0.6667, 0.1226], ["N", 0.3333, 1.0, 0.1226], ["N", 0.1667, 0.1667, 0.1226], ["N", 0.3333, 0.5, 0.1226], ["N", 0.5, 0.8333, 0.1226], ["N", 0.5, 0.3333, 0.1226], ["N", 0.6667, 0.6667, 0.1226], ["N", 0.8333, 1.0, 0.1226], ["N", 0.6667, 0.1667, 0.1226], ["N", 0.8333, 0.5, 0.1226], ["N", 0.0, 0.8333, 0.1226], ["N", 1.0, 0.3333, 0.1226], ["Ga", 0.1667, 0.6667, 0.1637], ["Ga", 0.3333, 1.0, 0.1637], ["Ga", 0.1667, 0.1667, 0.1637], ["Ga", 0.3333, 0.5, 0.1637], ["Ga", 0.5, 0.8333, 0.1637], ["Ga", 0.5, 0.3333, 0.1637], ["Ga", 0.6667, 0.6667, 0.1637], ["Ga", 0.8333, 1.0, 0.1637], ["Ga", 0.6667, 0.1667, 0.1637], ["Ga", 0.8333, 0.5, 0.1637], ["Ga", 0.0, 0.8333, 0.1637], ["Ga", 1.0, 0.3333, 0.1637], ["N", 0.0, 0.5, 0.1771], ["N", 0.1667, 0.8333, 0.1771], ["N", 0.0, 0.0, 0.1771], ["N", 0.1667, 0.3333, 0.1771], ["N", 0.3333, 0.6667, 0.1771], ["N", 0.3333, 0.1667, 0.1771], ["N", 0.5, 0.5, 0.1771], ["N", 0.6667, 0.8333, 0.1771], ["N", 0.5, 0.0, 0.1771], ["N", 0.6667, 0.3333, 0.1771], ["N", 0.8333, 0.6667, 0.1771], ["N", 0.8333, 0.1667, 0.1771], ["Ga", 0.0, 0.5, 0.2182], ["Ga", 0.1667, 0.8333, 0.2182], ["Ga", 0.0, 0.0, 0.2182], ["Ga", 0.1667, 0.3333, 0.2182], ["Ga", 0.3333, 0.6667, 0.2182], ["Ga", 0.3333, 0.1667, 0.2182], ["Ga", 0.5, 0.5, 0.2182], ["Ga", 0.6667, 0.8333, 0.2182], ["Ga", 0.5, 0.0, 0.2182], ["Ga", 0.6667, 0.3333, 0.2182], ["Ga", 0.8333, 0.6667, 0.2182], ["Ga", 0.8333, 0.1667, 0.2182], ["N", 0.1667, 0.6667, 0.2317], ["N", 0.3333, 1.0, 0.2317], ["N", 0.1667, 0.1667, 0.2317], ["N", 0.3333, 0.5, 0.2317], ["N", 0.5, 0.8333, 0.2317], ["N", 0.5, 0.3333, 0.2317], ["N", 0.6667, 0.6667, 0.2317], ["N", 0.8333, 1.0, 0.2317], ["N", 0.6667, 0.1667, 0.2317], ["N", 0.8333, 0.5, 0.2317], ["N", 0.0, 0.8333, 0.2317], ["N", 1.0, 0.3333, 0.2317], ["H", 0.3333, 1.0, 0.2531], ["H", 0.1667, 0.1667, 0.2531], ["H", 0.3333, 0.5, 0.2531], ["H", 0.5, 0.8333, 0.2531], ["H", 0.6667, 0.6667, 0.2531], ["H", 0.6667, 0.1667, 0.2531], ["H", 0.8333, 0.5, 0.2531], ["H", 0.0, 0.8333, 0.2531], ["H", 1.0, 0.3333, 0.2531], ["O", 0.7194, 0.898, 0.9064], ["O", 0.7439, 0.3335, 0.6271], ["O", 0.7091, 0.3485, 0.961], ["O", 0.6662, 0.788, 0.6291], ["O", 0.3155, 0.4215, 0.6719], ["Al", 0.3993, 0.1987, 0.8781], ["O", 0.8153, 0.2841, 0.7831], ["O", 0.2942, 0.1293, 0.664], ["O", 0.0044, 0.5382, 0.7919], ["P", 0.9917, 0.261, 0.6438], ["O", 0.2302, 0.4557, 0.7182], ["N", 0.6693, 0.6347, 0.9164], ["O", 0.9249, 0.3375, 0.6605], ["P", 0.2849, 0.4463, 0.7519], ["O", 0.5242, 0.0764, 0.7714], ["O", 0.4456, 0.8427, 0.6705], ["Al", 0.139, 0.6755, 0.9453], ["N", 0.9281, 0.7037, 0.8681], ["O", 0.1611, 0.0771, 0.7225], ["O", 0.6273, 0.9141, 0.7927], ["O", 0.8794, 0.2185, 0.9623], ["O", 0.8949, 0.4932, 0.7436], ["O", 0.733, 0.8383, 0.8319], ["Al", 0.845, 0.6702, 0.9003], ["O", 0.1864, 0.007, 0.9266], ["P", 0.6784, 0.6592, 0.6375], ["O", 0.8665, 0.0839, 0.8116], ["Al", 0.3552, 0.7458, 0.8982], ["O", 0.9447, 0.8213, 0.9224], ["O", 0.033, 0.9415, 0.6791], ["O", 0.3369, 0.015, 0.8725], ["O", 0.5502, 0.5257, 0.626], ["O", 0.5448, 0.9849, 0.6273], ["P", 0.8828, 0.1865, 0.836], ["O", 0.8096, 0.4272, 0.8253], ["O", 0.6971, 0.0388, 0.6722], ["O", 0.9896, 0.5372, 0.6268], ["O", 0.322, 0.6879, 0.629], ["O", 0.5271, 0.4857, 0.9622], ["P", 0.4391, 0.9144, 0.9484], ["O", 0.1119, 0.3758, 0.6267], ["O", 0.3753, 0.0128, 0.9545], ["O", 0.3181, 0.1925, 0.9632], ["O", 0.3472, 0.7952, 0.864], ["O", 0.0178, 0.0724, 0.9089], ["P", 0.9891, 0.6139, 0.7647], ["O", 0.2798, 0.2758, 0.6202], ["Al", 0.0852, 0.1244, 0.8737], ["P", 0.2775, 0.6797, 0.7643], ["Al", 0.2339, 0.2586, 0.6553], ["O", 0.9793, 0.3399, 0.8233], ["O", 0.5461, 0.2502, 0.8071], ["Al", 0.2115, 0.1285, 0.7582], ["O", 0.0551, 0.1987, 0.6634], ["O", 0.0053, 0.0067, 0.9595], ["P", 0.062, 0.929, 0.7113], ["N", 0.9361, 0.7142, 0.7693], ["P", 0.3204, 0.9068, 0.8511], ["O", 0.8354, 0.5161, 0.9183], ["P", 0.5641, 0.995, 0.659], ["P", 0.7353, 0.3969, 0.7331], ["P", 0.9787, 0.8556, 0.7868], ["Al", 0.1488, 0.9276, 0.6567], ["O", 0.14, 0.3903, 0.9632], ["O", 0.219, 0.2942, 0.7576], ["O", 0.5629, 0.2883, 0.8647], ["Al", 0.4833, 0.9393, 0.7953], ["O", 0.5698, 0.984, 0.9664], ["P", 0.6258, 0.7615, 0.9185], ["O", 0.2117, 0.8046, 0.6565], ["P", 0.3309, 0.1124, 0.9387], ["P", 0.302, 0.7372, 0.657], ["P", 0.3179, 0.5283, 0.6919], ["P", 0.7561, 0.9173, 0.806], ["P", 0.8325, 0.9295, 0.7457], ["O", 0.3887, 0.7447, 0.741], ["N", 0.9801, 0.498, 0.9598], ["O", 0.107, 0.7873, 0.9643], ["O", 0.4909, 0.0833, 0.6703], ["O", 0.9494, 0.7959, 0.8179], ["O", 0.3929, 0.2013, 0.7639], ["O", 0.2617, 0.2277, 0.8755], ["O", 0.8154, 0.6757, 0.6249], ["N", 0.835, 0.8775, 0.7799], ["O", 0.6816, 0.6348, 0.669], ["O", 0.8799, 0.1495, 0.6252], ["Al", 0.6544, 0.2794, 0.8376], ["N", 0.7969, 0.6115, 0.9634], ["O", 0.1413, 0.6764, 0.7521], ["O", 0.1137, 0.8292, 0.7126], ["O", 0.4254, 0.9748, 0.8271], ["O", 0.4695, 0.6877, 0.9105], ["O", 0.1666, 0.8335, 0.8396], ["O", 0.4661, 0.6389, 0.6978], ["O", 0.9149, 0.8723, 0.7268], ["O", 0.8882, 0.0791, 0.743], ["O", 0.5357, 0.3307, 0.6699], ["O", 0.6974, 0.5017, 0.7195], ["P", 0.455, 0.1891, 0.6564], ["O", 0.1271, 0.9416, 0.6204], ["P", 0.9989, 0.3479, 0.9475], ["O", 0.3361, 0.7669, 0.9624], ["P", 0.8702, 0.431, 0.6451], ["N", 0.6462, 0.7553, 0.9568], ["O", 0.4315, 0.1966, 0.9165], ["O", 0.7413, 0.1716, 0.8431], ["O", 0.6438, 0.3463, 0.7604], ["O", 0.4537, 0.9104, 0.9176], ["P", 0.6584, 0.615, 0.9503], ["Al", 0.6837, 0.4876, 0.6831], ["Al", 0.5162, 0.6976, 0.7329], ["O", 0.4448, 0.5265, 0.7478], ["O", 0.001, 0.3479, 0.9171], ["O", 0.1941, 0.6691, 0.9132], ["O", 0.6821, 0.8279, 0.736], ["O", 0.3277, 0.7802, 0.7888], ["N", 0.1159, 0.9896, 0.7816], ["N", 0.2345, 0.5243, 0.7718], ["P", 0.0158, 0.8242, 0.8485], ["O", 0.0551, 0.9738, 0.8555], ["O", 0.8355, 0.499, 0.6686], ["P", 0.5231, 0.2123, 0.7764], ["O", 0.2418, 0.6068, 0.6778], ["P", 0.0256, 0.9735, 0.9293], ["P", 0.8257, 0.4896, 0.9495], ["P", 0.8907, 0.3908, 0.8044], ["O", 0.4643, 0.1819, 0.6248], ["O", 0.9669, 0.1741, 0.8594], ["O", 0.7219, 0.2891, 0.7136]]}, "definitions": "The barrier for holes is the channel's valence edge less the insulator's, and that for electrons is the insulator's conduction edge less the channel's. By our own rule, the glass's valence edge passes over one filled level for every 20 anions, which in oxides usually puts it 0.2 to 0.7 eV under the highest, and with nitrogen can put it further. Its conduction edge passes over up to as many empty levels that are spread over fewer than ten atoms.", "run_times": ["r²SCAN and HSE06 on the channel's crystal (4 atoms): 11 s on 16 vCPUs (Intel Xeon).", "melt, quench and vibrations of the glass with PET-MAD, 6 runs (115 atoms): 2,395 to 2,851 s each on 4 vCPUs (AMD EPYC).", "r²SCAN relaxation of the glass in the DFT code, 5 runs (115 atoms): 349 to 838 s each on 16 vCPUs (Intel Xeon).", "levels of the glass in the DFT code, once with HSE06 and twice with dielectric-dependent PBE0, 5 runs (115 atoms): 348 to 466 s each on 16 vCPUs (Intel Xeon).", "r²SCAN relaxation of the glass in the DFT code, with no result: 1,314 s on 16 vCPUs (Intel Xeon).", "melt and quench of the insulator on the channel with PET-MAD, 10 runs (297 atoms): 1,341 to 1,916 s each on 16 vCPUs (AMD EPYC).", "r²SCAN relaxation of the stack in the DFT code, 10 runs (387 atoms): 606 to 2,445 s each on 16 vCPUs (Intel Xeon)."]}